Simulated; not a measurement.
{"formula": "VCoRuAl", "space_group": "F-43m", "property": "magnetic ground state among collinear orders", "method": {"name": "r²SCAN", "program": "dft", "known_error": "On metals of V to Ni other than oxides and halides in our tests, it told rightly whether a magnet has a net moment or is an antiferromagnet in 82 of 96, made strong magnets' net moments 14% too large on average, and gave moments to 13 of 22 that have no magnetic order. Its competing phases and elements may have used any of our builds. Put on one zero, their energies agreed within 0.13 meV per atom in nine of ten, but about one magnetic run in fifty ended in another state."}, "notes": ["The moments are spins alone, and a site's is that within a sphere whose radius is about 0.4 of its atom's shortest bond.", "r²SCAN puts the magnetic metals Cr, Fe and Co too low in energy beside many of their compounds, so one that has been made can seem unstable, most of all where that element is among its competing phases.", "Plain r²SCAN's moments in the antiferromagnetic metals that we tested were about right where the measured ones are large, but 1 to 2 μB too high where those are about 2 μB or less. Plain r²SCAN also gives moments, small or large, to many metals that have no magnetic order."], "caution": "Some of these results are doubtful; see the notes after them.", "values": {"magnetic_order": "antiferromagnetic", "kind_of_order_is_decided_in_this_method": true, "net_moment_μB_per_formula_unit": 0.0, "site_moments_μB": {"Co": [1.34, -1.34], "Ru": [0.1, -0.1]}, "list_of_orders": [{"order": "the ground state's order (spins opposed in 2/3 of the Co–Co pairs at 4.14 Å and none at 5.86 Å)", "energy_meV_per_magnetic_atom": -25}, {"order": "parallel spins", "energy_meV_per_magnetic_atom": 0}, {"order": "spins opposed in 2/3 of the Co–Co pairs at 4.14 Å and 1/3 at 5.86 Å", "energy_meV_per_magnetic_atom": 17.6}, {"order": "spins opposed in half of the Co–Co pairs at 4.14 Å and all at 5.86 Å", "energy_meV_per_magnetic_atom": 114}]}, "structure": {"cell": {"a": 5.861}, "sites": [["V", "4a", 0, 0, 0], ["Co", "4c", 0.25, 0.25, 0.25], ["Ru", "4d", 0.75, 0.75, 0.75], ["Al", "4b", 0.5, 0.5, 0.5]], "relaxed_in": "r²SCAN", "starting_structure": "a calculated one from the Open Quantum Materials Database"}, "ground_state": {"method": "r²SCAN", "program": "dft", "energy_above_hull_meV_per_atom": 53}, "notes_on_the_results": {"notes": ["By their coarse meshes of k-points, the list's energies can be several meV off.", "Spins are opposed in 2/3 of the Co–Co pairs at 4.14 Å and in none at 5.86 Å. The spins form alternating (100) layers, 2.9 Å apart.", "This is the lowest state found from five collinear starts. The list's distances and energies, per Co, are from rougher runs with fewer k-points, on the structure relaxed from parallel spins. With the full k-points, and relaxed only where that promised a gain, this state lies 24 meV per Co below parallel spins. Relaxing this order promised next to no gain, so its structure is the one to which the parallel start relaxed. The list leaves out the state without moments, which lies at +274."]}}